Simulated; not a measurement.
{"formula": "Fe6IrSi", "space_group": "P4/mmm", "property": "magnetocrystalline anisotropy and orbital moments", "method": {"name": "r²SCAN with spin–orbit coupling, in the projected form, by second variation, summed by tetrahedra, without the spins' canting", "program": "dft", "known_error": "On 20 ferromagnetic metals in our tests, given their measured structures and orders, it had the measured easy direction for 16 and the anisotropy constant within a factor of two for 10, but another order can reverse its sign. r²SCAN has no unique form for spins that can tilt. On 60 random magnets with small cells, in the DFT code but with smearing, older PAW data and coarser k-meshes, the spin–orbit part in its multicollinear form, which we trust less, differed from the projected form's by a median of 21%, and had the other sign for 6."}, "notes": ["These values belong to the calculated collinear order, which may well not be the real one, and another order would have others.", "The anisotropy field is 2K/M, the magnetic hardness is √(K/μ₀M²), and the bound on the energy product is for a coercivity as large as that field.", "With so heavy an element, second variation can be a third off a self-consistent result.", "The anisotropy is for 0 K, and includes the dipolar energy. We haven't tested the orbital moments against measurements.", "An element's sites are numbered as they come in the structure.", "The remaining notes are on the crystal's structure and ground state.", "r²SCAN puts the magnetic metals Cr, Fe and Co too low in energy beside many of their compounds, so one that has been made can seem unstable, most of all where that element is among its competing phases.", "The magnetic orders were compared without spin–orbit coupling, which is strong on Ir, and can change which is lowest.", "r²SCAN can give a metal moments that are too large, or that the real one lacks, and can choose the wrong order."], "values": {"anisotropy_constant_MJ_per_m3": 0.5, "anisotropy_energy_meV_per_magnetic_atom": 0.05, "easy_axis": "c", "direction_is_clear_of_the_k_point_error": true, "anisotropy_field_T": 0.62, "magnetic_hardness_parameter": 0.39, "bound_on_the_energy_product_kJ_per_m3": 683, "spin_magnetisation_T": 2.0, "orbital_moments_μB": {"spins along c": {"Fe1": 0.043, "Fe2": 0.068, "Fe3": 0.094, "Ir": 0.091, "Si": -0.002}, "spins along [110]": {"Fe1": 0.061, "Fe2": 0.052, "Fe3": 0.096, "Ir": 0.098, "Si": -0.004}}}, "structure": {"cell": {"a": 4.09, "c": 5.789}, "sites": [["Fe", "1a", 0, 0, 0], ["Fe", "1d", 0.5, 0.5, 0.5], ["Fe", "4i", 0, 0.5, 0.2445], ["Ir", "1b", 0, 0, 0.5], ["Si", "1c", 0.5, 0.5, 0]], "relaxed_in": "r²SCAN", "starting_structure": "a calculated one from the Open Quantum Materials Database"}, "ground_state": {"method": "r²SCAN", "program": "dft", "energy_above_hull_meV_per_atom": 72, "magnetic_order": "ferromagnetic"}, "notes_on_the_results": {"notes": ["Spin–orbit coupling is added to the collinear state by second variation. In r²SCAN the spin moments within atomic spheres are Fe1 2.70, Fe2 2.81, Fe3 2.73, Ir 0.92, Si −0.12 μB. The magnetic atoms are taken to be those of Fe1, Fe2 and Fe3.", "The easy axis is c. Spins at right angles to it, along [110], cost 0.050 meV per magnetic atom more, so K = 0.50 MJ/m³, to within about 0.19 from the k-points and how they are summed.", "In meV per magnetic atom, the energy along [110] less that along c is made of +0.085 from spin–orbit coupling in second variation with smearing, −0.036 from removing the smearing and +0.000 from the dipolar fields between the atoms (without a sample's shape). Half the change in each element's spin–orbit energy is Fe −0.006, Ir +0.111, Si +0.001. That splits what two elements cause together equally between them, and would add up to the first part if second order were exact.", "Orbital moments are means over a site's atoms, projected on orthogonalised (Löwdin) atomic orbitals, in second variation, and positive where parallel to the atom's spin.", "The dipolar part is summed over the spin density of the run without spin–orbit coupling. It leaves out each atom's field on itself, taking an atom to be all the points that lie nearest to it.", "In its projected form, r²SCAN sees the spin density only along the direction that is being tested, so a tilt of the spins away from that direction has no exchange field. Symmetry lets the spins cant when they lie along some of these directions. The projected form leaves out the energy of that canting, which can exceed the whole anisotropy, and reverse its sign.", "The finest k-mesh has 15,309 points. The directions' energies are summed on it by tetrahedra, which have no smearing but converge more slowly with the k-mesh. The density, the spin and orbital moments and the elements' shares have a Gaussian smearing of 0.1 eV. The PAW data and the cutoff, of 627 eV, are the defaults of the DFT code."]}, "run_times": {"this_property": ["r²SCAN single point (8 atoms, 567 k-points, spin-polarised): 27 s on 4 vCPUs (Intel Xeon).", "NumPy and SciPy, dipolar sum over the spin density: 5 s on 4 vCPUs (Intel Xeon).", "r²SCAN single point with force-theorem magnetic anisotropy, continued from the converged state, 2 runs (8 atoms, 567 k-points, spin-polarised): 4.6 min (4,536-point k-mesh for the non-self-consistent bands) and 8.3 min (15,309-point k-mesh for the non-self-consistent bands) on 4 vCPUs (Intel Xeon).", "Together these used 54 vCPU-minutes."]}}